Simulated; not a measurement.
{"formula": "KNaSO4", "space_group": "P-3m1", "property": "Bader charges", "method": {"name": "r²SCAN, with Bader's analysis of the density", "program": "our DFT code", "known_error": "In our tests on over 100 crystals, our DFT code's and VASP's mean charges of an element differed by 0.01 e in the median, and by about 0.3 e at most, in perchlorates, where our DFT code's match a calculation with all the electrons."}, "notes": ["A Bader charge is not an oxidation state: in a salt it's usually smaller, and in an alloy it also counts how the atoms share the space.", "Our own script averages the atoms' charges, and gives any maximum of the density on a bond between two like atoms of a non-metal or metalloid to those atoms.", "The remaining notes are on the crystal's structure and ground state.", "A real form can lie above another if it is made at high pressure or temperature. DFT can also misrank two forms, as r²SCAN puts rutile above anatase, and hcp Co above bcc.", "The gap in r²SCAN is typically 20 to 30% too narrow, by our tests."], "caution": "The crystal's structure or ground state is in some doubt; see the notes after the results.", "values": {"mean_charges_e": {"K": 0.87, "Na": 0.92, "S": 4.06, "O": -1.46}, "mean_basin_volumes_Å3": {"K": 17.3, "Na": 9.4, "S": 3.4, "O": 16.6}}, "structure": {"cell": {"a": 5.584, "c": 7.15}, "sites": [["K", "2d", "1/3", "2/3", 0.1629], ["Na", "1a", 0, 0, 0], ["Na", "1b", 0, 0, 0.5], ["S", "2d", "1/3", "2/3", 0.7175], ["O", "2d", "1/3", "2/3", 0.5139], ["O", "6i", 0.1888, 0.8112, 0.7912]], "relaxed_in": "r²SCAN", "starting_structure": "a calculated one from the Materials Project"}, "ground_state": {"method": "r²SCAN", "program": "our DFT code", "energy_above_hull_meV_per_atom": 34, "magnetic_order": "none"}, "notes_on_the_results": {"notes": ["The remaining notes are on the crystal's structure and ground state.", "Another structure of this formula, one from the Materials Project in space group P3m1, lies 20 meV per atom below the crystal."]}, "run_times": {"this_property": ["Our DFT code, r²SCAN single point with Bader charges (14 atoms, 243 k-points): 16 s on 4 vCPUs (AMD EPYC)."]}}